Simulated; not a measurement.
{"formula": "Ba2AgO2F", "space_group": "R-3m", "property": "dielectric response", "method": {"name": "r²SCAN perturbation theory, at 0 K", "program": "dft", "known_error": "In our tests against measurements, in r²SCAN, electronic permittivities under 5, in transition metals' compounds, were typically 10% off (4 crystals), and static ones under 20 were 4% off (85, mostly measured at room temperature)."}, "notes": ["The indices and the reflectance, at normal incidence, hold well below the gap and above the vibrations, and the polarisability is by Clausius and Mossotti's relation. A single permittivity is a mean over directions, and the single index and the reflectance follow from the mean electronic permittivity. The principal indices are listed lowest first, and the birefringence is their spread.", "Tensors have x along a and y in the plane of a and b, and a Born tensor is that of the atom at its site's listed position, with a row for each direction of the field.", "The listed frequencies are harmonic, at Γ and transverse, with each degenerate set given once. Stability away from Γ wasn't calculated.", "The remaining notes are on the crystal's structure and ground state.", "r²SCAN puts Cu's and Ag's filled d levels too high, so such a compound's gap is typically 0.8 to 1.5 eV too narrow, and can close."], "structure": {"cell": {"a": 4.186, "c": 26.774}, "sites": [["Ag", "3a", 0, 0, 0], ["Ba", "6c", 0, 0, 0.2297], ["O", "6c", 0, 0, 0.0757], ["F", "3b", 0, 0, 0.5]], "relaxed_in": "r²SCAN", "starting_structure": "a calculated one from the Alexandria database"}, "values": {"static_permittivity": 10.7, "electronic_permittivity": 3.47, "ionic_permittivity": 7.2, "refractive_index": 1.86, "principal_refractive_indices": [1.806, 1.891, 1.891], "birefringence": 0.085, "reflectance_below_the_gap": 0.091, "electronic_polarisability_Å3_per_formula_unit": 14.6, "static_permittivity_tensor": [[11.3, 0, 0], [0, 11.3, 0], [0, 0, 9.48]], "electronic_permittivity_tensor": [[3.58, 0, 0], [0, 3.58, 0], [0, 0, 3.26]], "born_charges_e": [{"site": "Ag", "mean": 0.28, "tensor": [[-0.29, 0, 0], [0, -0.29, 0], [0, 0, 1.42]]}, {"site": "Ba", "mean": 2.69, "tensor": [[2.93, 0, 0], [0, 2.93, 0], [0, 0, 2.22]]}, {"site": "O", "mean": -2.07, "tensor": [[-2.07, 0, 0], [0, -2.07, 0], [0, 0, -2.08]]}, {"site": "F", "mean": -1.52, "tensor": [[-1.43, 0, 0], [0, -1.43, 0], [0, 0, -1.71]]}], "infrared_active_frequencies_cm-1": [88, 118, 127, 199, 303, 535], "permittivity_that_each_adds": [0.79, 1.31, 2.89, 0.57, 1.45, 0.19], "other_optical_frequencies_cm-1": [46, 107, 276, 529], "highest_polar_longitudinal_frequency_cm-1": 585}, "ground_state": {"method": "r²SCAN", "program": "dft", "energy_above_hull_meV_per_atom": 50, "magnetic_order": "none"}, "notes_on_the_results": {"notes": ["Of the 7.20 that the ions add to the mean permittivity, 2.89 comes from the vibration at 127 cm⁻¹ (kinetic energy 94% F), 1.45 from that at 303 cm⁻¹ (92% O) and 1.31 from that at 118 cm⁻¹ (49% Ag, 36% Ba and 13% O). The lowest vibration that adds 0.1 or more is at 88 cm⁻¹ (73% Ag and 26% Ba), and adds 0.79. The polar vibrations' mean frequency, weighted by what each adds and taken over inverse squares, is 133 cm⁻¹.", "The lowest optical vibration's kinetic energy is 91% Ba, and the highest one's 80% O and 19% Ag.", "The structure's symmetry forbids piezoelectricity."]}, "run_times": {"this_property": ["r²SCAN DFPT Γ-point phonons, permittivity and Born charges with their ground state (6 atoms, 100 k-points, further k-points of its own for the field's response): 12 s on 16 vCPUs (Intel Xeon)."]}}